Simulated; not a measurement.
{"formula": "V2AuGa", "space_group": "P4/mmm", "property": "electric field gradients and quadrupole couplings", "method": {"name": "r²SCAN", "program": "dft", "known_error": "These runs use the DFT code's usual PAW data, as the ground state did."}, "notes": ["The gradients are for atoms at rest. Vzz is the tensor's principal value of largest size. A coupling is the size of eQVzz/h, for the isotope's tabulated quadrupole moment Q (Stone, IAEA, INDC(NDS)-0833, 2021).", "Spin–orbit coupling is left out, which can move the gradients at and beside Au. In our tests it moved some heavy elements' by next to nothing, and Bi's in Bi₂Se₃ by over half.", "The gradients are those of the magnetic state, whose order, uneven filling of the orbitals or slight distortion can give a site a gradient or an asymmetry that the structure's symmetry forbids. Where it makes a site's atoms differ, the largest is given. An NQR line leaves out the hyperfine field of that order, which would split it.", "The remaining notes are on the crystal's structure and ground state.", "r²SCAN can give a metal moments that are too large, or that the real one lacks, and can choose the wrong order.", "r²SCAN's large moments on V made several metals' volumes over 5% too large in our tests."], "caution": "Some of these results are doubtful; see the notes after them.", "structure": {"cell": {"a": 3.784, "c": 4.185}, "sites": [["V", "2e", 0, 0.5, 0.5], ["Au", "1a", 0, 0, 0], ["Ga", "1c", 0.5, 0.5, 0]], "relaxed_in": "r²SCAN", "starting_structure": "a calculated one from the Alexandria database"}, "values": {"sites": {"V": {"Vzz_1e21_V_per_m2": 2.06, "asymmetry": 0.3, "isotope": "51V", "quadrupole_coupling_size_MHz": 2.59, "highest_NQR_line_MHz": 0.551}, "Au": {"Vzz_1e21_V_per_m2": -32.1, "asymmetry": 0.0, "Vzz_axis": "along c", "isotope": "197Au", "quadrupole_coupling_size_MHz": 424, "highest_NQR_line_MHz": 212}, "Ga": {"Vzz_1e21_V_per_m2": -6.22, "asymmetry": 0.0, "isotope": "69Ga", "quadrupole_coupling_size_MHz": 25.7, "highest_NQR_line_MHz": 12.9}}}, "ground_state": {"method": "r²SCAN", "program": "dft", "energy_above_hull_meV_per_atom": 0, "magnetic_order": "antiferromagnetic"}, "notes_on_the_results": {"notes": ["By Löwdin's projections in the DFT code, Au's d orbitals hold 9.51 electrons, and dxy + dx²−y² − (dxz + dyz)/2 − dz² is +0.01, with z along the axis of Vzz. These counts move charge from anions to cations, so they compare only between sites with like neighbours, and to about 0.03 electron. A positive imbalance makes Vzz more positive, but uneven p orbitals, which aren't counted, often outweigh it.", "The gradient at Au is less sure than the known error says. Those of linear gold(I) were 11 to 38% too small, and those of square-planar gold(III) up to 1.9 mm/s off, most of all where the measured one is near zero.", "At V and Ga, a coarser mesh of k-points may change the gradient by up to a quarter, or by 0.04 × 10²¹ V/m² where it is small."]}, "run_times": {"this_property": ["r²SCAN single point with electric field gradients (8 atoms, 3,150 k-points, spin-polarised): 74 s on 16 vCPUs (Intel Xeon).", "r²SCAN single point with electric field gradients on a coarser k-mesh as a check (8 atoms, 1,568 k-points, spin-polarised): 3.1 min on 4 vCPUs (Intel Xeon).", "r²SCAN single point (8 atoms, 726 k-points, spin-polarised): 35 s on 4 vCPUs (AMD EPYC).", "Together these used 35 vCPU-minutes."]}}